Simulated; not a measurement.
{"series": "A film of a polar (Pca2₁) fluorite-type crystal (001), 8 cation planes thick, at the polar bulk's lattice, between Mo(110) electrodes, with 1/2 N added for each outermost cation at the top face", "what_changes": "the film", "about": "These values are gathered from the members' own records, and the series may have further members that aren't given here. A pair of members is compared in the methods that have both. The methods disagree on it if two put it in opposite orders, each by more than any stated margin, and it's otherwise too close to tell if one is within that margin. Signs are counted likewise. A percentage is null where the mean size is within the margin. Agreement between methods doesn't show that they're right.", "quantities": [{"quantity": "the electron barrier at the top electrode, with the polarisation pointing towards it, with HSE06's band edges, in eV", "methods_and_checks": ["Each is a shorted, periodic stack at 0 K, relaxed in r²SCAN+rVV10 in VASP from one domain, with interfaces that the learned potential PET-MAD proposed. The other methods are single points on that structure. The electrodes are strained onto the film, by amounts and in cells that can differ between members. An alloy is one ordered arrangement. A stack with an electrode of pure Fe, Co or Ni has collinear spin, and any other has no spin, even if it's magnetic. A barrier is the distance from the Fermi level to the film's band edge, extrapolated to its outermost cations along the straight line of the electrostatic potential at its middle's atoms, whose slope is the field. In a polar (001) fluorite that line is fitted with a tail from each face, which falls to 31% a plane, so its field is the one that the middle would have without the faces' distortions. The values with HSE06's edges are r²SCAN+rVV10's, moved by HSE06's shift of the edge in the film's bulk, so for one bulk their changes are r²SCAN+rVV10's own. These ideal interfaces miss our marks against measured ones, which are rough, oxidised and full of defects. Our 52 barriers with HSE06's edges are a mean of 0.6 eV (28%) off, counting three that we couldn't calculate as wholly wrong, and their changes between electrodes 0.47 eV (94%), with 71% of signs right. In GaN the Fermi level always came out too near the valence band, by up to 1.2 eV. In our own tests, HSE06 in the whole stack differed from its edges alone by a mean of 0.15 eV, and by up to 0.7 (25%). An electrode twice as thick moved two stacks' barriers by up to 0.07 eV (3%), and Quantum ESPRESSO matched VASP's PBEsol barriers to a mean of 0.01 eV (under 1%). Faces of nearly the same energy can have very different barriers, and the search can miss a lower one. Between HfO₂, Hf₀.₅Zr₀.₅O₂ and ZrO₂ on one electrode, beyond the usual shift between those films, 30% of the barriers differed by over 0.25 eV (14% of their mean), and the worst by 2.5 eV, which can reverse the change on switching. So such a difference may come from the face that was found, and not from the film or electrode."], "members": [{"member": "HfO₂", "note": "Its cell has 79 Å², with an electrode strained by up to 2%. It has doubts on the k-mesh.", "HSE06's edges on r²SCAN+rVV10's line-up": 2.26}, {"member": "Hf₀.₅Zr₀.₅O₂", "note": "Its cell has 79 Å², with an electrode strained by up to 3%.", "HSE06's edges on r²SCAN+rVV10's line-up": 2.13}, {"member": "ZrO₂", "note": "Its cell has 80 Å², with an electrode strained by up to 3%. The film is reconstructed at the face that the polarisation points towards, which can move a barrier by several tenths of an eV.", "HSE06's edges on r²SCAN+rVV10's line-up": 1.24}]}, {"quantity": "the electron barrier at the top electrode, with the polarisation pointing towards it, in eV", "methods_and_checks": ["Each is a shorted, periodic stack at 0 K, relaxed in r²SCAN+rVV10 in VASP from one domain, with interfaces that the learned potential PET-MAD proposed. The other methods are single points on that structure. The electrodes are strained onto the film, by amounts and in cells that can differ between members. An alloy is one ordered arrangement. A stack with an electrode of pure Fe, Co or Ni has collinear spin, and any other has no spin, even if it's magnetic. A barrier is the distance from the Fermi level to the film's band edge, extrapolated to its outermost cations along the straight line of the electrostatic potential at its middle's atoms, whose slope is the field. In a polar (001) fluorite that line is fitted with a tail from each face, which falls to 31% a plane, so its field is the one that the middle would have without the faces' distortions. These ideal interfaces miss our marks against measured ones, which are rough, oxidised and full of defects. Our 52 barriers with HSE06's edges are a mean of 0.6 eV (28%) off, counting three that we couldn't calculate as wholly wrong, and their changes between electrodes 0.47 eV (94%), with 71% of signs right. In GaN the Fermi level always came out too near the valence band, by up to 1.2 eV. In our own tests, HSE06 in the whole stack differed from its edges alone by a mean of 0.15 eV, and by up to 0.7 (25%). An electrode twice as thick moved two stacks' barriers by up to 0.07 eV (3%), and Quantum ESPRESSO matched VASP's PBEsol barriers to a mean of 0.01 eV (under 1%). Faces of nearly the same energy can have very different barriers, and the search can miss a lower one. Between HfO₂, Hf₀.₅Zr₀.₅O₂ and ZrO₂ on one electrode, beyond the usual shift between those films, 30% of the barriers differed by over 0.25 eV (14% of their mean), and the worst by 2.5 eV, which can reverse the change on switching. So such a difference may come from the face that was found, and not from the film or electrode."], "members": [{"member": "HfO₂", "note": "Its cell has 79 Å², with an electrode strained by up to 2%. It has doubts on the k-mesh.", "r²SCAN+rVV10": 1.84, "PBEsol": 1.58, "LDA": 1.51, "RPBE": 1.71, "TASK": 2.31}, {"member": "Hf₀.₅Zr₀.₅O₂", "note": "Its cell has 79 Å², with an electrode strained by up to 3%.", "r²SCAN+rVV10": 1.71, "PBEsol": 1.47, "LDA": 1.43, "RPBE": 1.53, "TASK": 2.03}, {"member": "ZrO₂", "note": "Its cell has 80 Å², with an electrode strained by up to 3%. The film is reconstructed at the face that the polarisation points towards, which can move a barrier by several tenths of an eV.", "r²SCAN+rVV10": 0.83, "PBEsol": 0.7, "LDA": 0.66, "RPBE": 0.73, "TASK": 1.04}], "agreement": {"margin": 0.05, "all methods": {"on_each_member's_sign": {"agree": 3, "disagree": 0}, "on_each_pair's_order": {"agree": 3, "disagree": 0}}, "PBEsol against r²SCAN+rVV10": {"on_each_member's_sign": {"agree": 3, "disagree": 0}, "on_each_pair's_order": {"agree": 3, "disagree": 0}, "mean_absolute_difference_as_percent_of_the_mean_size": 14.4, "mean_absolute_difference_in_changes_between_members_as_percent_of_their_mean_size": 12.9}, "LDA against r²SCAN+rVV10": {"on_each_member's_sign": {"agree": 3, "disagree": 0}, "on_each_pair's_order": {"agree": 3, "disagree": 0}, "mean_difference": -0.26, "mean_absolute_difference_as_percent_of_the_mean_size": 17.8, "mean_absolute_difference_in_changes_between_members_as_percent_of_their_mean_size": 15.8}, "RPBE against r²SCAN+rVV10": {"on_each_member's_sign": {"agree": 3, "disagree": 0}, "on_each_pair's_order": {"agree": 3, "disagree": 0}, "mean_difference": -0.137, "mean_absolute_difference_as_percent_of_the_mean_size": 9.4, "mean_absolute_difference_in_changes_between_members_as_percent_of_their_mean_size": 7.9}, "TASK against r²SCAN+rVV10": {"on_each_member's_sign": {"agree": 3, "disagree": 0}, "on_each_pair's_order": {"agree": 3, "disagree": 0}, "mean_difference": 0.333, "mean_absolute_difference_as_percent_of_the_mean_size": 22.8, "mean_absolute_difference_in_changes_between_members_as_percent_of_their_mean_size": 25.7}}}, {"quantity": "the electron barrier at the top electrode, with the polarisation pointing away from it, with HSE06's band edges, in eV", "methods_and_checks": ["Each is a shorted, periodic stack at 0 K, relaxed in r²SCAN+rVV10 in VASP from one domain, with interfaces that the learned potential PET-MAD proposed. The other methods are single points on that structure. The electrodes are strained onto the film, by amounts and in cells that can differ between members. An alloy is one ordered arrangement. A stack with an electrode of pure Fe, Co or Ni has collinear spin, and any other has no spin, even if it's magnetic. A barrier is the distance from the Fermi level to the film's band edge, extrapolated to its outermost cations along the straight line of the electrostatic potential at its middle's atoms, whose slope is the field. In a polar (001) fluorite that line is fitted with a tail from each face, which falls to 31% a plane, so its field is the one that the middle would have without the faces' distortions. The values with HSE06's edges are r²SCAN+rVV10's, moved by HSE06's shift of the edge in the film's bulk, so for one bulk their changes are r²SCAN+rVV10's own. These ideal interfaces miss our marks against measured ones, which are rough, oxidised and full of defects. Our 52 barriers with HSE06's edges are a mean of 0.6 eV (28%) off, counting three that we couldn't calculate as wholly wrong, and their changes between electrodes 0.47 eV (94%), with 71% of signs right. In GaN the Fermi level always came out too near the valence band, by up to 1.2 eV. In our own tests, HSE06 in the whole stack differed from its edges alone by a mean of 0.15 eV, and by up to 0.7 (25%). An electrode twice as thick moved two stacks' barriers by up to 0.07 eV (3%), and Quantum ESPRESSO matched VASP's PBEsol barriers to a mean of 0.01 eV (under 1%). Faces of nearly the same energy can have very different barriers, and the search can miss a lower one. Between HfO₂, Hf₀.₅Zr₀.₅O₂ and ZrO₂ on one electrode, beyond the usual shift between those films, 30% of the barriers differed by over 0.25 eV (14% of their mean), and the worst by 2.5 eV, which can reverse the change on switching. So such a difference may come from the face that was found, and not from the film or electrode."], "members": [{"member": "HfO₂", "note": "Its cell has 79 Å², with an electrode strained by up to 2%. It has doubts on the k-mesh.", "HSE06's edges on r²SCAN+rVV10's line-up": 2.36}, {"member": "Hf₀.₅Zr₀.₅O₂", "note": "Its cell has 79 Å², with an electrode strained by up to 3%.", "HSE06's edges on r²SCAN+rVV10's line-up": 1.87}, {"member": "ZrO₂", "note": "Its cell has 80 Å², with an electrode strained by up to 3%. The film is reconstructed at the face that the polarisation points towards, which can move a barrier by several tenths of an eV.", "HSE06's edges on r²SCAN+rVV10's line-up": 1.92}]}, {"quantity": "the electron barrier at the top electrode, with the polarisation pointing away from it, in eV", "methods_and_checks": ["Each is a shorted, periodic stack at 0 K, relaxed in r²SCAN+rVV10 in VASP from one domain, with interfaces that the learned potential PET-MAD proposed. The other methods are single points on that structure. The electrodes are strained onto the film, by amounts and in cells that can differ between members. An alloy is one ordered arrangement. A stack with an electrode of pure Fe, Co or Ni has collinear spin, and any other has no spin, even if it's magnetic. A barrier is the distance from the Fermi level to the film's band edge, extrapolated to its outermost cations along the straight line of the electrostatic potential at its middle's atoms, whose slope is the field. In a polar (001) fluorite that line is fitted with a tail from each face, which falls to 31% a plane, so its field is the one that the middle would have without the faces' distortions. These ideal interfaces miss our marks against measured ones, which are rough, oxidised and full of defects. Our 52 barriers with HSE06's edges are a mean of 0.6 eV (28%) off, counting three that we couldn't calculate as wholly wrong, and their changes between electrodes 0.47 eV (94%), with 71% of signs right. In GaN the Fermi level always came out too near the valence band, by up to 1.2 eV. In our own tests, HSE06 in the whole stack differed from its edges alone by a mean of 0.15 eV, and by up to 0.7 (25%). An electrode twice as thick moved two stacks' barriers by up to 0.07 eV (3%), and Quantum ESPRESSO matched VASP's PBEsol barriers to a mean of 0.01 eV (under 1%). Faces of nearly the same energy can have very different barriers, and the search can miss a lower one. Between HfO₂, Hf₀.₅Zr₀.₅O₂ and ZrO₂ on one electrode, beyond the usual shift between those films, 30% of the barriers differed by over 0.25 eV (14% of their mean), and the worst by 2.5 eV, which can reverse the change on switching. So such a difference may come from the face that was found, and not from the film or electrode."], "members": [{"member": "HfO₂", "note": "Its cell has 79 Å², with an electrode strained by up to 2%. It has doubts on the k-mesh.", "r²SCAN+rVV10": 1.93, "PBEsol": 1.65, "LDA": 1.58, "RPBE": 1.78, "TASK": 2.43}, {"member": "Hf₀.₅Zr₀.₅O₂", "note": "Its cell has 79 Å², with an electrode strained by up to 3%.", "r²SCAN+rVV10": 1.45, "PBEsol": 1.2, "LDA": 1.16, "RPBE": 1.27, "TASK": 1.77}, {"member": "ZrO₂", "note": "Its cell has 80 Å², with an electrode strained by up to 3%. The film is reconstructed at the face that the polarisation points towards, which can move a barrier by several tenths of an eV.", "r²SCAN+rVV10": 1.52, "PBEsol": 1.27, "LDA": 1.24, "RPBE": 1.32, "TASK": 1.82}], "agreement": {"margin": 0.05, "all methods": {"on_each_member's_sign": {"agree": 3, "disagree": 0}, "on_each_pair's_order": {"agree": 2, "disagree": 0, "too_close_to_tell": 1}}, "PBEsol against r²SCAN+rVV10": {"on_each_member's_sign": {"agree": 3, "disagree": 0}, "on_each_pair's_order": {"agree": 3, "disagree": 0}, "mean_difference": -0.26, "mean_absolute_difference_as_percent_of_the_mean_size": 15.9, "mean_absolute_difference_in_changes_between_members_as_percent_of_their_mean_size": 6.3}, "LDA against r²SCAN+rVV10": {"on_each_member's_sign": {"agree": 3, "disagree": 0}, "on_each_pair's_order": {"agree": 3, "disagree": 0}, "mean_difference": -0.307, "mean_absolute_difference_as_percent_of_the_mean_size": 18.8, "mean_absolute_difference_in_changes_between_members_as_percent_of_their_mean_size": 14.6}, "RPBE against r²SCAN+rVV10": {"on_each_member's_sign": {"agree": 3, "disagree": 0}, "on_each_pair's_order": {"agree": 2, "disagree": 0, "too_close_to_tell": 1}, "mean_difference": -0.177, "mean_absolute_difference_as_percent_of_the_mean_size": 10.8, "mean_absolute_difference_in_changes_between_members_as_percent_of_their_mean_size": 10.4}, "TASK against r²SCAN+rVV10": {"on_each_member's_sign": {"agree": 3, "disagree": 0}, "on_each_pair's_order": {"agree": 2, "disagree": 0, "too_close_to_tell": 1}, "mean_difference": 0.373, "mean_absolute_difference_as_percent_of_the_mean_size": 22.9, "mean_absolute_difference_in_changes_between_members_as_percent_of_their_mean_size": 41.7}}}, {"quantity": "the upward polarisation in the film's middle, as a share of the bulk's at the same strain, after relaxing from the upward state", "methods_and_checks": ["Each is a shorted, periodic stack at 0 K, relaxed in r²SCAN+rVV10 in VASP from one domain, with interfaces that the learned potential PET-MAD proposed. The other methods are single points on that structure. The electrodes are strained onto the film, by amounts and in cells that can differ between members. An alloy is one ordered arrangement. A stack with an electrode of pure Fe, Co or Ni has collinear spin, and any other has no spin, even if it's magnetic. The barriers' changes on switching also miss our mark. Eight are a mean of 0.7 eV (130%) from measured ones, which is worse than guessing no change. SrRuO₃'s screening length on BaTiO₃ is 2.1 and 3.4 times two measured ones. An electrode twice as thick moved two stacks' changes by 0.05 eV (14 and 10%). Faces of nearly the same energy can have very different barriers, and the search can miss a lower one. Between HfO₂, Hf₀.₅Zr₀.₅O₂ and ZrO₂ on one electrode, beyond the usual shift between those films, 30% of the barriers differed by over 0.25 eV (14% of their mean), and the worst by 2.5 eV, which can reverse the change on switching. So such a difference may come from the face that was found, and not from the film or electrode."], "members": [{"member": "HfO₂", "note": "Its cell has 79 Å², with an electrode strained by up to 2%. It has doubts on the k-mesh.", "r²SCAN+rVV10": 0.99}, {"member": "Hf₀.₅Zr₀.₅O₂", "note": "Its cell has 79 Å², with an electrode strained by up to 3%.", "r²SCAN+rVV10": 1.01}, {"member": "ZrO₂", "note": "Its cell has 80 Å², with an electrode strained by up to 3%. The film is reconstructed at the face that the polarisation points towards, which can move a barrier by several tenths of an eV.", "r²SCAN+rVV10": 0.88}]}, {"quantity": "the downward polarisation in the film's middle, as a share of the bulk's at the same strain, after relaxing from the downward state", "methods_and_checks": ["Each is a shorted, periodic stack at 0 K, relaxed in r²SCAN+rVV10 in VASP from one domain, with interfaces that the learned potential PET-MAD proposed. The other methods are single points on that structure. The electrodes are strained onto the film, by amounts and in cells that can differ between members. An alloy is one ordered arrangement. A stack with an electrode of pure Fe, Co or Ni has collinear spin, and any other has no spin, even if it's magnetic. The barriers' changes on switching also miss our mark. Eight are a mean of 0.7 eV (130%) from measured ones, which is worse than guessing no change. SrRuO₃'s screening length on BaTiO₃ is 2.1 and 3.4 times two measured ones. An electrode twice as thick moved two stacks' changes by 0.05 eV (14 and 10%). Faces of nearly the same energy can have very different barriers, and the search can miss a lower one. Between HfO₂, Hf₀.₅Zr₀.₅O₂ and ZrO₂ on one electrode, beyond the usual shift between those films, 30% of the barriers differed by over 0.25 eV (14% of their mean), and the worst by 2.5 eV, which can reverse the change on switching. So such a difference may come from the face that was found, and not from the film or electrode."], "members": [{"member": "HfO₂", "note": "Its cell has 79 Å², with an electrode strained by up to 2%. It has doubts on the k-mesh.", "r²SCAN+rVV10": 1.06}, {"member": "Hf₀.₅Zr₀.₅O₂", "note": "Its cell has 79 Å², with an electrode strained by up to 3%.", "r²SCAN+rVV10": 1.01}, {"member": "ZrO₂", "note": "Its cell has 80 Å², with an electrode strained by up to 3%. The film is reconstructed at the face that the polarisation points towards, which can move a barrier by several tenths of an eV.", "r²SCAN+rVV10": 0.96}]}, {"quantity": "the top electrode's electron barrier with the polarisation pointing away from it, less that with it pointing towards it, in eV", "methods_and_checks": ["Each is a shorted, periodic stack at 0 K, relaxed in r²SCAN+rVV10 in VASP from one domain, with interfaces that the learned potential PET-MAD proposed. The other methods are single points on that structure. The electrodes are strained onto the film, by amounts and in cells that can differ between members. An alloy is one ordered arrangement. A stack with an electrode of pure Fe, Co or Ni has collinear spin, and any other has no spin, even if it's magnetic. A barrier is the distance from the Fermi level to the film's band edge, extrapolated to its outermost cations along the straight line of the electrostatic potential at its middle's atoms, whose slope is the field. In a polar (001) fluorite that line is fitted with a tail from each face, which falls to 31% a plane, so its field is the one that the middle would have without the faces' distortions. A cubic electrode on a perovskite starts from one registry in both polarities, and otherwise each polarity has its own lowest interfaces. A change in their bonding can outweigh the imperfect screening, and reverse the sign. The barriers' changes on switching also miss our mark. Eight are a mean of 0.7 eV (130%) from measured ones, which is worse than guessing no change. SrRuO₃'s screening length on BaTiO₃ is 2.1 and 3.4 times two measured ones. An electrode twice as thick moved two stacks' changes by 0.05 eV (14 and 10%). Faces of nearly the same energy can have very different barriers, and the search can miss a lower one. Between HfO₂, Hf₀.₅Zr₀.₅O₂ and ZrO₂ on one electrode, beyond the usual shift between those films, 30% of the barriers differed by over 0.25 eV (14% of their mean), and the worst by 2.5 eV, which can reverse the change on switching. So such a difference may come from the face that was found, and not from the film or electrode."], "members": [{"member": "HfO₂", "note": "Its cell has 79 Å², with an electrode strained by up to 2%. It has doubts on the k-mesh.", "r²SCAN+rVV10": 0.09, "PBEsol": 0.07, "LDA": 0.07, "RPBE": 0.07, "TASK": 0.12}, {"member": "Hf₀.₅Zr₀.₅O₂", "note": "Its cell has 79 Å², with an electrode strained by up to 3%.", "RPBE": -0.26, "TASK": -0.26}, {"member": "ZrO₂", "note": "Its cell has 80 Å², with an electrode strained by up to 3%. The film is reconstructed at the face that the polarisation points towards, which can move a barrier by several tenths of an eV."}]}, {"quantity": "the top electrode's effective screening length, in Å", "methods_and_checks": ["Each is a shorted, periodic stack at 0 K, relaxed in r²SCAN+rVV10 in VASP from one domain, with interfaces that the learned potential PET-MAD proposed. The other methods are single points on that structure. The electrodes are strained onto the film, by amounts and in cells that can differ between members. An alloy is one ordered arrangement. A stack with an electrode of pure Fe, Co or Ni has collinear spin, and any other has no spin, even if it's magnetic. A barrier is the distance from the Fermi level to the film's band edge, extrapolated to its outermost cations along the straight line of the electrostatic potential at its middle's atoms, whose slope is the field. In a polar (001) fluorite that line is fitted with a tail from each face, which falls to 31% a plane, so its field is the one that the middle would have without the faces' distortions. The effective screening length is ε₀ times the barrier's change on switching, over the displacement field's. A cubic electrode on a perovskite starts from one registry in both polarities, and otherwise each polarity has its own lowest interfaces. A change in their bonding can outweigh the imperfect screening, and reverse the sign. The barriers' changes on switching also miss our mark. Eight are a mean of 0.7 eV (130%) from measured ones, which is worse than guessing no change. SrRuO₃'s screening length on BaTiO₃ is 2.1 and 3.4 times two measured ones. An electrode twice as thick moved two stacks' changes by 0.05 eV (14 and 10%). Faces of nearly the same energy can have very different barriers, and the search can miss a lower one. Between HfO₂, Hf₀.₅Zr₀.₅O₂ and ZrO₂ on one electrode, beyond the usual shift between those films, 30% of the barriers differed by over 0.25 eV (14% of their mean), and the worst by 2.5 eV, which can reverse the change on switching. So such a difference may come from the face that was found, and not from the film or electrode."], "members": [{"member": "HfO₂", "note": "Its cell has 79 Å², with an electrode strained by up to 2%. It has doubts on the k-mesh.", "r²SCAN+rVV10": 0.007}, {"member": "Hf₀.₅Zr₀.₅O₂", "note": "Its cell has 79 Å², with an electrode strained by up to 3%.", "r²SCAN+rVV10": -0.021}, {"member": "ZrO₂", "note": "Its cell has 80 Å², with an electrode strained by up to 3%. The film is reconstructed at the face that the polarisation points towards, which can move a barrier by several tenths of an eV."}]}, {"quantity": "the built-in voltage, as the top's electron barrier less the bottom's at no displacement field, in V", "methods_and_checks": ["Each is a shorted, periodic stack at 0 K, relaxed in r²SCAN+rVV10 in VASP from one domain, with interfaces that the learned potential PET-MAD proposed. The other methods are single points on that structure. The electrodes are strained onto the film, by amounts and in cells that can differ between members. An alloy is one ordered arrangement. A stack with an electrode of pure Fe, Co or Ni has collinear spin, and any other has no spin, even if it's magnetic. A barrier is the distance from the Fermi level to the film's band edge, extrapolated to its outermost cations along the straight line of the electrostatic potential at its middle's atoms, whose slope is the field. In a polar (001) fluorite that line is fitted with a tail from each face, which falls to 31% a plane, so its field is the one that the middle would have without the faces' distortions. The four built-in voltages that we checked against measurements were a mean of 1.3 V (about 190%) off, and two had the wrong sign. Faces of nearly the same energy can have very different barriers, and the search can miss a lower one. Between HfO₂, Hf₀.₅Zr₀.₅O₂ and ZrO₂ on one electrode, beyond the usual shift between those films, 30% of the barriers differed by over 0.25 eV (14% of their mean), and the worst by 2.5 eV, which can reverse the change on switching. So such a difference may come from the face that was found, and not from the film or electrode."], "members": [{"member": "HfO₂", "note": "Its cell has 79 Å², with an electrode strained by up to 2%. It has doubts on the k-mesh.", "r²SCAN+rVV10": -0.23, "LDA": -0.2}, {"member": "Hf₀.₅Zr₀.₅O₂", "note": "Its cell has 79 Å², with an electrode strained by up to 3%.", "r²SCAN+rVV10": -0.01, "PBEsol": -0.01, "LDA": 0.0, "RPBE": -0.01, "TASK": 0.0}, {"member": "ZrO₂", "note": "Its cell has 80 Å², with an electrode strained by up to 3%. The film is reconstructed at the face that the polarisation points towards, which can move a barrier by several tenths of an eV."}]}, {"quantity": "the energy polarised upwards less downwards, in J/m²", "methods_and_checks": ["Each is a shorted, periodic stack at 0 K, relaxed in r²SCAN+rVV10 in VASP from one domain, with interfaces that the learned potential PET-MAD proposed. The other methods are single points on that structure. The electrodes are strained onto the film, by amounts and in cells that can differ between members. An alloy is one ordered arrangement. A stack with an electrode of pure Fe, Co or Ni has collinear spin, and any other has no spin, even if it's magnetic. These energies have no measured values to be checked against. Faces of nearly the same energy can have very different barriers, and the search can miss a lower one. Between HfO₂, Hf₀.₅Zr₀.₅O₂ and ZrO₂ on one electrode, beyond the usual shift between those films, 30% of the barriers differed by over 0.25 eV (14% of their mean), and the worst by 2.5 eV, which can reverse the change on switching. So such a difference may come from the face that was found, and not from the film or electrode."], "members": [{"member": "HfO₂", "note": "Its cell has 79 Å², with an electrode strained by up to 2%. It has doubts on the k-mesh.", "r²SCAN+rVV10": -0.07, "PBEsol": -0.1, "LDA": -0.12, "RPBE": -0.01}, {"member": "Hf₀.₅Zr₀.₅O₂", "note": "Its cell has 79 Å², with an electrode strained by up to 3%.", "r²SCAN+rVV10": -0.2, "PBEsol": -0.17, "LDA": -0.19, "RPBE": -0.16}, {"member": "ZrO₂", "note": "Its cell has 80 Å², with an electrode strained by up to 3%. The film is reconstructed at the face that the polarisation points towards, which can move a barrier by several tenths of an eV.", "r²SCAN+rVV10": 0.04, "PBEsol": 0.06, "LDA": 0.03, "RPBE": 0.09}], "agreement": {"margin": 0.03, "all methods": {"on_each_member's_sign": {"agree": 1, "disagree": 0, "too_close_to_tell": 2}, "on_each_pair's_order": {"agree": 3, "disagree": 0}}, "PBEsol against r²SCAN+rVV10": {"on_each_member's_sign": {"agree": 3, "disagree": 0}, "on_each_pair's_order": {"agree": 3, "disagree": 0}, "mean_difference": 0.00667, "mean_absolute_difference_as_percent_of_the_mean_size": 25.8, "mean_absolute_difference_in_changes_between_members_as_percent_of_their_mean_size": 25.0}, "LDA against r²SCAN+rVV10": {"on_each_member's_sign": {"agree": 2, "disagree": 0, "too_close_to_tell": 1}, "on_each_pair's_order": {"agree": 3, "disagree": 0}, "mean_difference": -0.0167, "mean_absolute_difference_as_percent_of_the_mean_size": 22.6, "mean_absolute_difference_in_changes_between_members_as_percent_of_their_mean_size": 25.0}, "RPBE against r²SCAN+rVV10": {"on_each_member's_sign": {"agree": 2, "disagree": 0, "too_close_to_tell": 1}, "on_each_pair's_order": {"agree": 3, "disagree": 0}, "mean_difference": 0.05, "mean_absolute_difference_as_percent_of_the_mean_size": 48.4, "mean_absolute_difference_in_changes_between_members_as_percent_of_their_mean_size": 8.3}}}, {"quantity": "the energy of the change, with the film polarised upwards, in eV for each atom or OH added, removed or replaced, against the gases' molecules", "methods_and_checks": ["Each is a shorted, periodic stack at 0 K, relaxed in r²SCAN+rVV10 in VASP from one domain, with interfaces that the learned potential PET-MAD proposed. The other methods are single points on that structure. The electrodes are strained onto the film, by amounts and in cells that can differ between members. An alloy is one ordered arrangement. A stack with an electrode of pure Fe, Co or Ni has collinear spin, and any other has no spin, even if it's magnetic. These energies have no measured values to be checked against. Faces of nearly the same energy can have very different barriers, and the search can miss a lower one. Between HfO₂, Hf₀.₅Zr₀.₅O₂ and ZrO₂ on one electrode, beyond the usual shift between those films, 30% of the barriers differed by over 0.25 eV (14% of their mean), and the worst by 2.5 eV, which can reverse the change on switching. So such a difference may come from the face that was found, and not from the film or electrode."], "members": [{"member": "HfO₂", "note": "Its cell has 79 Å², with an electrode strained by up to 2%. It has doubts on the k-mesh.", "r²SCAN+rVV10": -2.2, "PBEsol": -2.11, "LDA": -2.5, "RPBE": -1.4}, {"member": "Hf₀.₅Zr₀.₅O₂", "note": "Its cell has 79 Å², with an electrode strained by up to 3%.", "r²SCAN+rVV10": -2.34, "PBEsol": -2.18, "LDA": -2.55, "RPBE": -1.55}, {"member": "ZrO₂", "note": "Its cell has 80 Å², with an electrode strained by up to 3%. The film is reconstructed at the face that the polarisation points towards, which can move a barrier by several tenths of an eV.", "r²SCAN+rVV10": -1.98, "PBEsol": -1.9, "LDA": -2.3, "RPBE": -1.22}], "agreement": {"margin": 0.05, "all methods": {"on_each_member's_sign": {"agree": 3, "disagree": 0}, "on_each_pair's_order": {"agree": 2, "disagree": 0, "too_close_to_tell": 1}}, "PBEsol against r²SCAN+rVV10": {"on_each_member's_sign": {"agree": 3, "disagree": 0}, "on_each_pair's_order": {"agree": 3, "disagree": 0}, "mean_difference": 0.11, "mean_absolute_difference_as_percent_of_the_mean_size": 5.1, "mean_absolute_difference_in_changes_between_members_as_percent_of_their_mean_size": 22.2}, "LDA against r²SCAN+rVV10": {"on_each_member's_sign": {"agree": 3, "disagree": 0}, "on_each_pair's_order": {"agree": 2, "disagree": 0, "too_close_to_tell": 1}, "mean_difference": -0.277, "mean_absolute_difference_as_percent_of_the_mean_size": 12.7, "mean_absolute_difference_in_changes_between_members_as_percent_of_their_mean_size": 30.6}, "RPBE against r²SCAN+rVV10": {"on_each_member's_sign": {"agree": 3, "disagree": 0}, "on_each_pair's_order": {"agree": 3, "disagree": 0}, "mean_difference": 0.783, "mean_absolute_difference_as_percent_of_the_mean_size": 36.0, "mean_absolute_difference_in_changes_between_members_as_percent_of_their_mean_size": 11.1}}}, {"quantity": "the energy of the change, with the film polarised downwards, in eV for each atom or OH added, removed or replaced, against the gases' molecules", "methods_and_checks": ["Each is a shorted, periodic stack at 0 K, relaxed in r²SCAN+rVV10 in VASP from one domain, with interfaces that the learned potential PET-MAD proposed. The other methods are single points on that structure. The electrodes are strained onto the film, by amounts and in cells that can differ between members. An alloy is one ordered arrangement. A stack with an electrode of pure Fe, Co or Ni has collinear spin, and any other has no spin, even if it's magnetic. These energies have no measured values to be checked against. Faces of nearly the same energy can have very different barriers, and the search can miss a lower one. Between HfO₂, Hf₀.₅Zr₀.₅O₂ and ZrO₂ on one electrode, beyond the usual shift between those films, 30% of the barriers differed by over 0.25 eV (14% of their mean), and the worst by 2.5 eV, which can reverse the change on switching. So such a difference may come from the face that was found, and not from the film or electrode."], "members": [{"member": "HfO₂", "note": "Its cell has 79 Å², with an electrode strained by up to 2%. It has doubts on the k-mesh.", "r²SCAN+rVV10": -2.08, "PBEsol": -1.95, "LDA": -2.3, "RPBE": -1.38}, {"member": "Hf₀.₅Zr₀.₅O₂", "note": "Its cell has 79 Å², with an electrode strained by up to 3%.", "r²SCAN+rVV10": -2.01, "PBEsol": -1.89, "LDA": -2.24, "RPBE": -1.29}, {"member": "ZrO₂", "note": "Its cell has 80 Å², with an electrode strained by up to 3%. The film is reconstructed at the face that the polarisation points towards, which can move a barrier by several tenths of an eV.", "r²SCAN+rVV10": -2.05, "PBEsol": -1.99, "LDA": -2.35, "RPBE": -1.38}], "agreement": {"margin": 0.05, "all methods": {"on_each_member's_sign": {"agree": 3, "disagree": 0}, "on_each_pair's_order": {"agree": 1, "disagree": 0, "too_close_to_tell": 2}}, "PBEsol against r²SCAN+rVV10": {"on_each_member's_sign": {"agree": 3, "disagree": 0}, "on_each_pair's_order": {"agree": 1, "disagree": 0, "too_close_to_tell": 2}, "mean_difference": 0.103, "mean_absolute_difference_as_percent_of_the_mean_size": 5.0, "mean_absolute_difference_in_changes_between_members_as_percent_of_their_mean_size": null}, "LDA against r²SCAN+rVV10": {"on_each_member's_sign": {"agree": 3, "disagree": 0}, "on_each_pair's_order": {"agree": 1, "disagree": 0, "too_close_to_tell": 2}, "mean_absolute_difference_as_percent_of_the_mean_size": 12.2, "mean_absolute_difference_in_changes_between_members_as_percent_of_their_mean_size": null}, "RPBE against r²SCAN+rVV10": {"on_each_member's_sign": {"agree": 3, "disagree": 0}, "on_each_pair's_order": {"agree": 1, "disagree": 0, "too_close_to_tell": 2}, "mean_difference": 0.697, "mean_absolute_difference_as_percent_of_the_mean_size": 34.0, "mean_absolute_difference_in_changes_between_members_as_percent_of_their_mean_size": null}}}]}